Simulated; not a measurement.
{"formula": "CsPbI2Br", "space_group": "Pnma", "property": "the band gap in LAK, TASK, mTASK or HLE17, semilocal stand-ins for a hybrid", "method": {"name": "a meta-GGA made for gaps, starting from the crystal as relaxed in r²SCAN+rVV10", "program": "VASP 6.6.1", "settings": {"functional": "HLE17"}, "run_in": "HLE17", "in_general": "Each meta-GGA is self-consistent on the ground state's structure and magnetic order, without spin–orbit coupling. Against measured gaps, our mean signed errors for s–p semiconductors and for insulators over 4.5 eV were: TASK +0.1 and −0.5 eV, mTASK +0.4 and +0.5, LAK −0.2 and −2.4, HLE17 −0.3 and −1.7, and r²SCAN −0.6 and −2.5. All were low for oxides with empty d shells, and TASK averaged −0.7 in oxides and fluorides. VASP gives the levels, and our own scripts find the band edges. Any check in GPAW calls Libxc through a wrapper of our own for LAK and HLE17, and makes some of its PAW files afresh.", "caveats": ["HLE17's authors scaled its exchange and correlation empirically, partly to match semiconductors' measured band gaps, and this crystal may have been among those used.", "The real perovskite has I and Br mixed. This is an ordered model of it."]}, "values": {"band_gap_in_HLE17_in_eV": 2.55, "excess_of_the_least_direct_gap_over_the_band_gap_in_HLE17_in_eV": 0}, "structure": {"cell": {"a": 8.96, "b": 11.59, "c": 8.555}, "sites": [["Cs", "4c", 0.0803, 0.25, 0.5038], ["Pb", "4a", 0, 0, 0], ["I", "8d", 0.2025, 0.5485, 0.6979], ["Br", "4c", 0.4802, 0.25, 0.5877]], "relaxed_in": "r²SCAN+rVV10", "starting_structure": "a guess, made by putting Br on a third of the I sites of the black orthorhombic CsPbI3 from the Crystallography Open Database"}, "notes_on_the_results": {"notes": ["Band gap in HLE17, by VASP, on the structure that r²SCAN+rVV10 gave: 2.55 eV, direct, at Γ.", "Band gap in r²SCAN+rVV10 itself, by our DFT code in the ground state: 2.13 eV, direct, at Γ."]}, "run_times": {"this_calculation": ["VASP, HLE17 ground state and band-edge search (20 atoms, 18 k-points): 25 min on 16 vCPUs (AMD EPYC)."]}}